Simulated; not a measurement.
{"formula": "Bi", "space_group": "I4/mmm", "property": "optical response and colour of a metal", "method": {"name": "r²SCAN+rVV10", "program": "dft", "known_error": "In our tests on 21 metals, its reflectance near 633 nm missed the measured one by 4 percentage points in the median, but by 19 to 28 in copper, TiN and AuAl₂, and in an earlier test by 38 in VN."}, "notes": ["The spectrum is that of independent particles, without local fields or spin–orbit coupling. The free electrons' damping isn't calculated, but taken as 0.1 eV. The transitions between bands are smeared by 0.1 eV, and their lifetimes, which would smooth peaks and dips, are left out.", "Local fields would change ε most for light polarised perpendicular to its layers.", "The lowest plasmon is taken as the first energy at which ε₁ rises through zero with an ε₂ under 2, or under 5 if that zero is sharp. The strongest peak of energy loss can lie far higher."], "caution": "The crystal's structure or ground state is in some doubt; see the notes after the results.", "structure": {"cell": {"a": 3.253, "c": 12.673}, "sites": [["Bi", "4e", 0, 0, 0.1202]], "relaxed_in": "r²SCAN+rVV10", "starting_structure": "a calculated one from the Open Quantum Materials Database"}, "values": {"unscreened_plasma_energy_of_free_electrons_eV": 9.01, "least_unscreened_plasma_energy_over_polarisations_eV": 5.04, "polarisation_of_plasmon_and_onset": "across c", "lowest_plasmon_eV": 5.51, "interband_onset_eV": null, "reflectance_percent": {"450 nm": 77, "550 nm": 80, "633 nm": 80, "650 nm": 80}, "permittivity_at_633_nm": {"ε1": -17, "ε2": 9.2}, "interband_ε2": {"0.5 eV": 59, "0.75 eV": 25, "1 eV": 22, "1.25 eV": 12, "1.5 eV": 7.7, "2 eV": 8.5, "3 eV": 7.6, "5 eV": 2.1}, "plasmonic_quality_−ε1/ε2_at_633_nm": 1.8, "colour_CIELAB": {"L*": 92, "a*": 0, "b*": 2, "C*": 2}, "sunlight_absorbed_by_an_opaque_piece_percent": 19, "daylight_through_a_10_nm_film_percent": 24, "width_of_hyperbolic_range_eV": 0.0, "absorption_of_a_small_sphere_in_water_um2_per_um3": {"400 to 700 nm": 7.1, "700 to 1350 nm": 2.9}, "mean_interband_ε2_from_800_to_2500_nm": 22}, "ground_state": {"method": "r²SCAN+rVV10", "program": "dft", "energy_above_hull_meV_per_atom": 79, "magnetic_order": "none"}, "notes_on_the_results": {"notes": ["A reflectance is a flat surface's at normal incidence, and the colour is that of its mirror reflection in daylight. They and ε are means over polarisations. The film is free-standing, and the sunlight is AM1.5G. The sphere is far smaller than the wavelength, and a value for a range is a mean over photon energy.", "The crystal is so anisotropic that the film is calculated from the whole tensor of ε, and not from its mean. The film's value is the daylight that passes through flat grains which are much wider than the wavelength, averaged over all their orientations, for unpolarised light that falls face on. A single crystal 10 nm thick would pass 21 to 29%, depending on its orientation. A film whose grains are far smaller than its thickness would pass 25%, by Bruggeman's effective medium. We haven't tested either model of the grains against a measured film, and grains of a size between them can give a value outside both.", "The free electrons' plasma energy is 9.01 eV (10.4 across c and 5.0 along c). The plasmon is given for light polarised across c, where the crystal conducts best. With the transitions between bands, the lowest plasmon lies at 5.51 eV, where that polarisation's ε₁ rises through zero and ε₂, with the free electrons' part, is 1.3. By axis, the lowest plasmons are: 5.51 eV across c and none under 8 eV (a zero at 1.49 eV is too damped) along c.", "Up to 8 eV, the mean ε₂ of the transitions between bands has local peaks of 8.9 at 2.1 eV, 15 at 3.6 eV and 5.6 at 6.3 eV. For light polarised across c, the ε₂ of the transitions between bands is already over 1 at 0.3 eV, the lowest energy that is looked at, so no onset is given. A clear window, in which it stays under 1 just above the plasmon, is looked for only where the plasmon lies under 5 eV.", "At 633 nm, by axis, ε is −30 + 3.7i across c and 11 + 20i along c. Depending on the polarisation, it reflects 96% across c and 49% along c, a contrast of 47 points.", "Between 0.5 and 5 eV, a small sphere of it in water absorbs with its most prominent peak at 4.92 eV, where its cross-section for each volume is 197 μm² per μm³ and ε is −2.8 + 1.6i for the polarisation that absorbs most. The sphere's plasmon needs ε₁ near −3.5 and a small ε₂.", "From 1.49 eV to 3.49 eV, ε₁ is negative for one polarisation and positive for another, and that is the widest of several such stretches. But to count as hyperbolic it has to be larger in size than ε₂ in both, and no such range is 0.05 eV wide. Within that stretch it comes nearest at 1.84 eV, where ε is −35 + 4.2i across c and 11 + 14i along c.", "The remaining notes are on the crystal's structure and ground state.", "The crystal's relaxation began in space group Fmmm with 2 atoms in the primitive cell, and ended within 0.03 Å of the higher symmetry of space group I4/mmm.", "The crystal lies 79 meV per atom above another structure of this formula, a measured one (COD 9009658) in space group R-3m.", "Spin–orbit coupling takes the ground state's density of states at the Fermi level from 0.48 to 0.67 per eV per atom. So large a change may come from a sharp peak, and is then unreliable."]}, "run_times": {"this_property": ["r²SCAN+rVV10 single point with independent-particle optics (2 atoms, 1,125 k-points, 19 empty bands, k·p interpolation between the k-points): 17 min on 4 vCPUs (Intel Xeon)."]}}